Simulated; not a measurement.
{"formula": "La3AgC", "space_group": "C2/m", "property": "electric field gradients and quadrupole couplings", "method": {"name": "r²SCAN", "program": "dft", "known_error": "In our tests on 74 crystals, none a known magnet or with a U, 83 quadrupole couplings lay typically 10% from the measured ones, but small ones can be far off, and in four salts with nearly degenerate d orbitals Fe's Mössbauer splittings were mostly 1.6 to 3 times too large."}, "notes": ["The gradients are for atoms at rest. Vzz is the tensor's principal value of largest size. A coupling is the size of eQVzz/h, for the isotope's tabulated quadrupole moment Q (Stone, IAEA, INDC(NDS)-0833, 2021). A site's number counts its element's sites in the structure's order."], "caution": "Some of these results are doubtful; see the notes after them.", "values": {"sites": {"La1": {"Vzz_1e21_V_per_m2": 19.3, "asymmetry": 0.19, "Vzz_axis": "at 84° to its shortest bond (to C)", "isotope": "139La", "quadrupole_coupling_size_MHz": 96.3, "highest_NQR_line_MHz": 20.6}, "La2": {"Vzz_1e21_V_per_m2": -14.5, "asymmetry": 0.83, "Vzz_axis": "towards a neighbouring C", "isotope": "139La", "quadrupole_coupling_size_MHz": 72.3, "highest_NQR_line_MHz": 14.4}, "La3": {"Vzz_1e21_V_per_m2": -5.67, "asymmetry": 0.93, "Vzz_axis": "towards a neighbouring C", "isotope": "139La", "quadrupole_coupling_size_MHz": 28.2, "highest_NQR_line_MHz": 5.49}, "Ag": {"Vzz_1e21_V_per_m2": -10.9, "asymmetry": 0.03}, "C": {"Vzz_1e21_V_per_m2": 0.11, "asymmetry": 0.87}}}, "structure": {"cell": {"a": 14.039, "b": 3.836, "c": 10.685, "beta": 105.96}, "sites": [["La", "4i", 0.1274, 0, 0.1949], ["La", "4i", 0.1659, 0, 0.6054], ["La", "4i", 0.3543, 0, 0.1028], ["Ag", "4i", 0.4638, 0, 0.6151], ["C", "4i", 0.2581, 0, 0.8509]], "relaxed_in": "r²SCAN", "starting_structure": "a calculated one from the Alexandria database"}, "ground_state": {"method": "r²SCAN", "program": "dft", "energy_above_hull_meV_per_atom": 24, "magnetic_order": "ferromagnetic", "kind_of_order_is_decided_in_this_method": false}, "notes_on_the_results": {"notes": ["The run for the nuclei lost most of the crystal's weak moments, so its values aren't those of the magnetic state.", "At Ag and C, a coarser mesh of k-points may change the gradient by up to a quarter, or by 0.04 × 10²¹ V/m² where it is small.", "Where the asymmetry is near 1, Vzz's sign and axis say little.", "The remaining notes are on the crystal's structure and ground state.", "The magnetic order is undecided, since a rougher run with opposed spins, which are slight within the atomic spheres, ended near or below parallel spins and wasn't followed up. DFT often gives a metal weak moments that the real one lacks, so this one's may not be real."]}, "run_times": {"this_property": ["r²SCAN single point with electric field gradients, 2 runs (10 atoms, spin-polarised): 3.2 min (750 k-points) and 5.5 min (1,620 k-points) on 16 vCPUs (AMD EPYC)."]}}